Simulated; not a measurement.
{"subject": "A step of wet etching: the In–As bond of In(OH)₂(H₂O)–AsH₂, attacked in water by water, with 6 further water molecules", "context": "The cluster is a free molecule that stands for one site of InAs, with no lattice to hold it. A metal starts with at most four neighbours here, fewer than it has in many solids, and so may react far more easily than its film. Its levels include its uptake of water, which is taken to be fast, so they aren't like for like with a nonmetal's. It can take up only the case's own few waters, which it shares with any second metal, so it may still have too few. The etchant is met in rinses and every aqueous bath. Clusters and etchants are crossed systematically, so this needn't be a workable etch, and one step's rate isn't a film's etch rate.", "cluster_smiles": "[OH][In:1]([OH])(<-[OH2])[AsH2:2]", "etchant_smiles": "[OH2:3]", "numbered_atoms": "1 is the centre, 2 leaves it, and 3 or an atom like it attacks. Protons on N, O, S and halogens are free to move, so the names are of the starting forms.", "total_charge": 0, "method": {"search": "A learned potential (OrbMol-v2), with a correction for the solvent that we fitted to DFT, searched at random for the complexes, intermediates and saddles, with protons passing directly or by way of the other molecules. It kept only paths on which the named etchant breaks the named bond, though a water may bind the centre too, and which leave the cluster's other bonds whole. So an attack by another of the molecules, on another bond or on a capping group may be faster. Most of that search ran on a quicker network that we taught to copy the potential, which then refined the lowest. A second search tried more of the waters on each metal, and other ways of sharing them and their protons, at the minima and saddles of the likelier paths, and a third did so again at those that then seemed to decide the barrier. DFT converged those that seemed clearly lower, and ωB97M-V chose among them. B3LYP-D4 binds each of a metal's ligands about 10 kJ/mol more weakly than ωB97M-V. That, and its liking for H₃O⁺, were then allowed for in choosing those forms, the paths and the side wells. All structures are closed shells, so no path by way of radicals, or of the solid's own electrons and holes, was searched.", "structures_and_vibrations": "B3LYP-D4 in PySCF, in a C-PCM continuum of water with SMD's radii (but at least 2 Å for metals), then converged the lowest candidates, followed each saddle downhill to both its ends by relaxations in short steps, and gave the vibrations, by differences of its forces. Its basis is def2-SVP on H to F, and def2-TZVP on heavier atoms without the main groups' f functions, with diffuse functions on N, chalcogens and halogens. Every structure, vibration and energy here is from DFT or beyond. ", "energies": "Final energies are single points by PySCF, in the def2-TZVPD basis with density fitting, in SMD's continuum of water at 25 °C, with SMD18's radii for Br and I and at least 2 Å for each metal. Elements past Kr have def2's scalar-relativistic core potentials, and there is no other relativity, no spin–orbit coupling and no counterpoise correction. The second continuum is C-PCM, with 1.2 times the van der Waals radii (1.32 Å for H, and at least 2.4 Å for metals) and no surface tensions. The values in a vacuum are on the same structures. There most ions with two or more negative charges don't bind their last electrons, which only the basis holds in. CCSD(T) is a composite estimate of its basis limit in a vacuum, with ωB97M-V's solvation energy added: Hartree–Fock in quadruple zeta, MP2's correlation extrapolated from triple and quadruple zeta (both by PySCF), and Psi4's DLPNO-CCSD(T) less its local MP2 in triple zeta, with its normal cut-offs, but for a tight one on pairs and looser ones on triples. The bases are jun-cc-pV(n+d)Z for H, B to F and Al to Cl, cc-pwCVnZ for the d block, and aug-cc-pwCVnZ less its highest diffuse shell for the heavier p block, with core potentials from Cu on. The d block's outer cores and the heavier p block's d shells are correlated, and other cores are frozen. On 14 small reactions of ours, the local approximation was 0.014 eV (0.6% of their mean size) from canonical CCSD(T) on average, and at most 0.04 eV (3%), and bound every complex a little too weakly.", "charges_and_bond_orders": "Charges, Wiberg's bond orders (both in intrinsic atomic orbitals) and frontier levels are ωB97M-V's in SMD. Atoms are numbered by their lines in that point's own structure, and angles are in degrees.", "free_energies": "A free energy adds to each method's energy the zero-point and thermal terms of a rigid rotor and harmonic oscillator, with Grimme's free-rotor entropy for soft modes, at 1 mol/L. Each state is the lowest arrangement that was found for it, with no symmetry number or entropy of conformers, so values are for one bond. Changes of conformer and of hydrogen bonds, the moves of protons away from an intermediate's centre or within the reactants' and products' complexes, and a metal's uptake of water are all taken to be fast.", "barriers_and_rates": "The barrier is the largest rise in free energy along the path, from the separate reactants, their complex, or any intermediate that is reached before that rise's top. B3LYP-D4, with estimated thermal terms, judges which minima off the path are so reached. But where such a minimum seemed deep enough to raise the barrier, and its way in lay within about 30 kJ/mol of that top, ωB97M-V at 25 °C settles it for all methods. Every method's barrier is along the path that is lowest by ωB97M-V, which needn't be its own lowest. Rates are Eyring's, with no tunnelling or recrossing. The continuum is that of pure water at 25 °C at every temperature, which is a rough stand-in for a hot or concentrated bath, and its own entropy is counted in the energy. Bringing molecules together costs a gas's entropy here, so a barrier from the separate reactants probably grows too fast with temperature, by roughly 15 kJ/mol in 100 K, and these rates give no reliable activation energy."}, "known_errors": "These calculations missed their check against measurements, in every method. On 31 measured rates of molecules in water, ωB97M-V's barriers are 13 kJ/mol (17%) off on average, which is over a hundredfold in rate. It orders 49 of 53 clearly different pairs of molecules' rates rightly, but its differences are about as far off as the measured ones are large. Against 19 etch rates of Si, Ge and their compounds, each taken as one site's barrier, it's 27 kJ/mol (30%) off, and orders only 16 of 21 clear pairs rightly, so it doesn't predict selectivities. Its 22 activation energies are 30 kJ/mol (51%) too low on average. No molecule tested an oxidation, fluoride's attack on Si, or any bond of Si or Ge but Si–O, and nothing tested HfO₂, ZrO₂, a low-k film or any III–V compound but AlN. For metals, ωB97M-V's barriers are 15 kJ/mol (29%) too low on average for eight exchanges on dissolved Al and Ga. Against nine etch rates of metals' oxides they are 44 (54%) too low, and order only 8 of 14 clear pairs rightly. In our own tests, three new searches in place of the one, with an earlier and less thorough way of following them up, moved 102 barriers by 4 kJ/mol (6%) on average, 13 of them by over 10, and by at most 26. Converging and vibrating the structures again in a triple-zeta basis on every atom moved 21 smaller cases' barriers by 1.2 kJ/mol (1.4%) on average, and by at most 4. The forces leave out the grid's response. Adding it, on a finer grid, moved 34 structures' free energies by 0.3 kJ/mol on average (0.4% of a typical barrier), and by at most 3.", "separate_reactants": {"about": "The zero of every level is the cluster alone at 1 mol/L, and the etchant together with its waters at 7.9 mol/L, which is pure water's 55.3 shared among such clusters, each in the continuum. Its metal has taken up no more water there, so the other levels include any that it then binds.", "cluster": {"centre": "In2", "centre's_charge": 1.33, "centre's_neighbours": [{"atoms": "In2–As5", "group": "AsH₂, which leaves", "length_ang": 2.59, "bond_order": 0.94, "charge": -0.16}, {"atoms": "In2–O1", "group": "OH", "length_ang": 2.078, "bond_order": 0.55, "charge": -1.02, "hydrogen_bonds_accepted": 0, "angle_from_the_leaving_atom": 128}, {"atoms": "In2–O3", "group": "OH₂", "length_ang": 2.346, "bond_order": 0.23, "charge": -0.73, "hydrogen_bonds_accepted": 0, "angle_from_the_leaving_atom": 106}, {"atoms": "In2–O4", "group": "OH", "length_ang": 2.08, "bond_order": 0.55, "charge": -1.02, "hydrogen_bonds_accepted": 0, "angle_from_the_leaving_atom": 128}], "highest_filled_eV": -8.872, "lowest_empty_eV": 0.272}, "etchant_with_its_waters": {"molecules": "7 H₂O", "highest_filled_eV": -11.264}}, "mechanism": "hydrolysis, in which the metal's uptake of water isn't counted as a step of its own", "lowest_path_found": [{"point": "the reactants' complex", "molecules": "AsInH₈O₄ + 6 H₂O", "free_energy_at_25_C_kJ_per_mol": {"ωB97M-V": -17.2, "PBE0-D3(BJ)": -21.5, "r²SCAN-D4": -29.7, "LC-ωPBE-D3(BJ)": -18.7, "ωB97M-V in C-PCM": -39.8}, "energy_without_thermal_terms_by_ωB97M-V_kJ_per_mol": -83.2, "centre": "In2", "centre's_charge": 1.29, "centre's_neighbours": [{"atoms": "In2–As5", "group": "AsH₂, which leaves", "length_ang": 2.599, "bond_order": 0.92, "charge": -0.19}, {"atoms": "In2–O1", "group": "OH₂", "length_ang": 2.39, "bond_order": 0.23, "charge": -0.75, "hydrogen_bonds_accepted": 0, "angle_from_the_leaving_atom": 98}, {"atoms": "In2–O3", "group": "OH", "length_ang": 2.103, "bond_order": 0.5, "charge": -0.93, "hydrogen_bonds_accepted": 1, "angle_from_the_leaving_atom": 124}, {"atoms": "In2–O4", "group": "OH", "length_ang": 2.135, "bond_order": 0.44, "charge": -0.9, "hydrogen_bonds_accepted": 2, "angle_from_the_leaving_atom": 121}, {"atoms": "In2–O11", "group": "OH₂", "length_ang": 2.351, "bond_order": 0.25, "charge": -0.76, "hydrogen_bonds_accepted": 0, "angle_from_the_leaving_atom": 100}]}, {"point": "saddle 1", "what": "Between the two ends of its descents, H27 moves from O10 to As5 and H28 moves from O11 to O10.", "unstable_mode_per_cm": "996i", "that_mode_mostly_changes": ["O10–H27", "As5–H27"], "free_energy_at_25_C_kJ_per_mol": {"ωB97M-V": 87.8, "PBE0-D3(BJ)": 65.8, "r²SCAN-D4": 62.0, "LC-ωPBE-D3(BJ)": 66.1, "ωB97M-V in C-PCM": 91.7}, "energy_without_thermal_terms_by_ωB97M-V_kJ_per_mol": 32.0, "centre": "In2", "centre's_charge": 1.4, "centre's_neighbours": [{"atoms": "In2–As5", "group": "AsH₃, which leaves", "length_ang": 2.598, "bond_order": 0.77, "charge": 0.1}, {"atoms": "In2–O1", "group": "OH", "length_ang": 2.101, "bond_order": 0.49, "charge": -0.91, "hydrogen_bonds_accepted": 2, "angle_from_the_leaving_atom": 111}, {"atoms": "In2–O3", "group": "OH", "length_ang": 2.089, "bond_order": 0.54, "charge": -0.94, "hydrogen_bonds_accepted": 1, "angle_from_the_leaving_atom": 122}, {"atoms": "In2–O4", "group": "OH", "length_ang": 2.109, "bond_order": 0.47, "charge": -0.9, "hydrogen_bonds_accepted": 2, "angle_from_the_leaving_atom": 111}], "other_changing_bonds": [{"atoms": "As5–H27", "length_ang": 1.689, "bond_order": 0.63}, {"atoms": "O10–H27", "length_ang": 1.352, "bond_order": 0.3}, {"atoms": "O10–H28", "length_ang": 1.023, "bond_order": 0.67}]}, {"point": "intermediate 1", "what": "an intermediate with the bond whole, and no new group other than water on the metal", "molecules": "AsInH₈O₄ + 6 H₂O", "free_energy_at_25_C_kJ_per_mol": {"ωB97M-V": 24.3, "PBE0-D3(BJ)": 21.9, "r²SCAN-D4": 12.3, "LC-ωPBE-D3(BJ)": 8.0, "ωB97M-V in C-PCM": 25.2}, "energy_without_thermal_terms_by_ωB97M-V_kJ_per_mol": -28.3, "centre": "In2", "centre's_charge": 1.46, "centre's_neighbours": [{"atoms": "In2–As5", "group": "AsH₃, which leaves", "length_ang": 2.807, "bond_order": 0.47, "charge": 0.29}, {"atoms": "In2–O1", "group": "OH", "length_ang": 2.092, "bond_order": 0.52, "charge": -0.94, "hydrogen_bonds_accepted": 1, "angle_from_the_leaving_atom": 89}, {"atoms": "In2–O3", "group": "OH", "length_ang": 2.086, "bond_order": 0.53, "charge": -0.93, "hydrogen_bonds_accepted": 1, "angle_from_the_leaving_atom": 94}, {"atoms": "In2–O4", "group": "OH₂", "length_ang": 2.255, "bond_order": 0.3, "charge": -0.77, "hydrogen_bonds_accepted": 0, "angle_from_the_leaving_atom": 177}, {"atoms": "In2–O7", "group": "OH", "length_ang": 2.105, "bond_order": 0.47, "charge": -0.89, "hydrogen_bonds_accepted": 2, "angle_from_the_leaving_atom": 91}], "imaginary_modes_counted_as_real_per_cm": ["10i"]}, {"point": "saddle 2", "what": "Between the two ends of its descents, In2–As5 breaks.", "unstable_mode_per_cm": "47i", "that_mode_mostly_changes": ["In2–As5"], "free_energy_at_25_C_kJ_per_mol": {"ωB97M-V": 30.0, "PBE0-D3(BJ)": 38.6, "r²SCAN-D4": 20.7, "LC-ωPBE-D3(BJ)": 22.3, "ωB97M-V in C-PCM": 19.7}, "energy_without_thermal_terms_by_ωB97M-V_kJ_per_mol": -23.7, "centre": "In2", "centre's_charge": 1.52, "centre's_neighbours": [{"atoms": "In2–As5", "group": "AsH₃, which leaves", "length_ang": 3.415, "bond_order": 0.18, "charge": 0.17}, {"atoms": "In2–O1", "group": "OH", "length_ang": 2.089, "bond_order": 0.52, "charge": -0.93, "hydrogen_bonds_accepted": 1, "angle_from_the_leaving_atom": 74}, {"atoms": "In2–O3", "group": "OH", "length_ang": 2.092, "bond_order": 0.51, "charge": -0.94, "hydrogen_bonds_accepted": 1, "angle_from_the_leaving_atom": 175}, {"atoms": "In2–O4", "group": "OH₂", "length_ang": 2.283, "bond_order": 0.29, "charge": -0.76, "hydrogen_bonds_accepted": 0, "angle_from_the_leaving_atom": 86}, {"atoms": "In2–O7", "group": "OH", "length_ang": 2.099, "bond_order": 0.47, "charge": -0.89, "hydrogen_bonds_accepted": 2, "angle_from_the_leaving_atom": 73}, {"atoms": "In2–O8", "group": "OH₂", "length_ang": 2.3, "bond_order": 0.27, "charge": -0.74, "hydrogen_bonds_accepted": 0, "angle_from_the_leaving_atom": 89}]}, {"point": "the products' complex", "molecules": "InH₉O₆ + AsH₃ + 4 H₂O", "free_energy_at_25_C_kJ_per_mol": {"ωB97M-V": 24.9, "PBE0-D3(BJ)": 39.8, "r²SCAN-D4": 14.5, "LC-ωPBE-D3(BJ)": 22.8, "ωB97M-V in C-PCM": 16.5}, "energy_without_thermal_terms_by_ωB97M-V_kJ_per_mol": -33.4, "centre": "In2", "centre's_charge": 1.55, "centre's_neighbours": [{"atoms": "In2–As5", "group": "AsH₃, which leaves", "length_ang": 4.847, "bond_order": 0, "charge": 0.12}, {"atoms": "In2–O1", "group": "OH", "length_ang": 2.143, "bond_order": 0.43, "charge": -0.9, "hydrogen_bonds_accepted": 2}, {"atoms": "In2–O3", "group": "OH", "length_ang": 2.113, "bond_order": 0.48, "charge": -0.95, "hydrogen_bonds_accepted": 1}, {"atoms": "In2–O4", "group": "OH₂", "length_ang": 2.296, "bond_order": 0.27, "charge": -0.76, "hydrogen_bonds_accepted": 0}, {"atoms": "In2–O7", "group": "OH", "length_ang": 2.128, "bond_order": 0.47, "charge": -0.96, "hydrogen_bonds_accepted": 1}, {"atoms": "In2–O8", "group": "OH₂", "length_ang": 2.324, "bond_order": 0.26, "charge": -0.75, "hydrogen_bonds_accepted": 0}, {"atoms": "In2–O11", "group": "OH₂", "length_ang": 2.323, "bond_order": 0.26, "charge": -0.73, "hydrogen_bonds_accepted": 0}]}], "barrier": {"at_25_C_kJ_per_mol": {"ωB97M-V": 105.0, "PBE0-D3(BJ)": 87.3, "r²SCAN-D4": 91.7, "LC-ωPBE-D3(BJ)": 84.7, "ωB97M-V in C-PCM": 131.5}, "range_over_the_methods_kJ_per_mol": 46.8, "that_range_as_percent_of_ωB97M-V's_barrier": 45, "by_ωB97M-V_it_runs": "from the reactants' complex to saddle 1", "its_parts_by_ωB97M-V_kJ_per_mol": {"energy_in_a_vacuum": 204.3, "the_continuum": -89.0, "zero_point_energy": -13.7, "thermal_enthalpy": -3.5, "minus_T_times_entropy": 7.0}, "the_same_rise_by_the_structures'_B3LYP-D4_kJ_per_mol": 90.2}, "rates": [{"celsius": 25, "barrier_by_ωB97M-V_kJ_per_mol": 105.0, "log10_of_the_rate_per_second_in_pure_water": {"ωB97M-V": -5.6, "PBE0-D3(BJ)": -2.5, "r²SCAN-D4": -3.3, "LC-ωPBE-D3(BJ)": -2.1, "ωB97M-V in C-PCM": -10.2}}, {"celsius": 80, "barrier_by_ωB97M-V_kJ_per_mol": 106.2, "log10_of_the_rate_per_second_in_pure_water": {"ωB97M-V": -2.8, "PBE0-D3(BJ)": -0.2, "r²SCAN-D4": -0.9, "LC-ωPBE-D3(BJ)": 0.1, "ωB97M-V in C-PCM": -6.8}}, {"celsius": 160, "barrier_by_ωB97M-V_kJ_per_mol": 118.1, "log10_of_the_rate_per_second_in_pure_water": {"ωB97M-V": -1.3, "PBE0-D3(BJ)": 1.4, "r²SCAN-D4": 1.5, "LC-ωPBE-D3(BJ)": 1.3, "ωB97M-V in C-PCM": -3.3}}], "net_reaction": {"about": "That bond's reaction with the neutral reagent, between separate molecules in the continuum with no explicit water, each at 1 mol/L but for water, which is pure. Against eight measured equilibria, ωB97M-V's net reactions are 28 kJ/mol (109%) too favourable for the four in which HF replaces a borate's OH, and 6 (47%) off on average for the rest.", "smiles": "O + [OH][In]([OH])(<-[OH2])[AsH2] >> [AsH3] + [OH][In]([OH])([OH])<-[OH2]", "free_energy_at_25_C_kJ_per_mol": {"ωB97M-V": 39.3, "PBE0-D3(BJ)": 50.1, "r²SCAN-D4": 41.3, "LC-ωPBE-D3(BJ)": 35.0, "CCSD(T)": 39.5, "ωB97M-V in C-PCM": 41.1}, "energy_without_thermal_terms_by_ωB97M-V_kJ_per_mol": 62.0}, "starts_in_the_search": 9879, "series": ["In(OH)₂(H₂O) bound to an element of group V, in which what changes is the group that leaves", "M(OH)₂(H₂O)–AsH₂, in which what changes is the element M", "In(OH)₂(H₂O)–AsH₂ with each etchant"], "structures_ang": {"the separate cluster": ["O -0.539 2.284 -0.703", "In -0.107 0.570 0.389", "O -0.529 -0.839 -1.438", "O -1.982 0.349 1.265", "As 2.180 -0.184 1.342", "H 0.273 2.638 -1.095", "H -0.407 -1.780 -1.226", "H -1.444 -0.767 -1.762", "H -1.946 -0.334 1.951", "H 2.767 -0.292 -0.064", "H 1.734 -1.646 1.341"], "the reactants' complex": ["O 0.017 2.784 0.821", "In 0.409 0.545 1.562", "O 2.067 0.628 0.271", "O -1.432 0.038 0.608", "As 0.511 1.000 4.120", "O -1.990 -2.161 2.048", "O 2.404 -0.625 -1.972", "O -1.431 -1.301 -1.636", "O 0.871 -2.691 -0.992", "O -0.099 2.853 -1.852", "O 0.737 -1.783 1.553", "O 0.120 0.455 -3.099", "H -0.075 2.814 -0.174", "H -0.898 3.272 -2.206", "H -2.014 0.812 0.576", "H -1.947 -1.299 1.549", "H -0.399 -0.191 4.415", "H -0.668 1.969 4.050", "H -2.217 -1.915 2.957", "H -0.044 1.969 -2.307", "H 3.335 -0.598 -2.237", "H 2.333 -0.117 -1.096", "H -1.494 -0.779 -0.773", "H -2.320 -1.637 -1.821", "H -0.002 -2.335 -1.280", "H 1.517 -2.074 -1.408", "H -0.816 3.133 1.175", "H 2.340 1.552 0.170", "H -0.138 -2.127 1.848", "H 0.839 -2.133 0.624", "H 0.999 0.107 -2.823", "H -0.516 -0.165 -2.672"], "saddle 1": ["O 1.085 1.530 -0.614", "In -0.685 1.134 0.445", "O -1.960 2.642 -0.237", "O -1.367 -0.641 -0.466", "As -0.205 0.763 2.972", "O 2.305 -0.844 -0.987", "O -2.267 2.372 -2.868", "O -0.840 -2.651 1.191", "O 0.077 -1.228 -2.684", "O 2.242 -0.977 3.400", "O 1.886 -2.361 1.238", "O 0.378 1.520 -3.239", "H 1.559 2.283 -0.229", "H -2.775 2.666 0.288", "H 1.967 0.069 -0.780", "H -2.312 -0.561 -0.671", "H -0.157 2.120 3.618", "H -1.466 0.215 3.580", "H 1.638 -1.158 -1.639", "H 2.114 -1.576 4.155", "H -2.877 1.635 -3.024", "H -2.220 2.463 -1.871", "H -1.092 -1.922 0.551", "H -1.125 -3.473 0.766", "H 0.195 -0.320 -3.044", "H -0.497 -1.070 -1.888", "H 1.147 -0.188 3.321", "H 2.142 -1.550 2.559", "H 0.909 -2.522 1.217", "H 2.064 -1.804 0.433", "H -0.557 1.826 -3.194", "H 0.695 1.605 -2.302"], "intermediate 1": ["O -0.343 0.346 2.536", "In 0.747 -0.032 0.791", "O 2.331 -1.389 0.774", "O -0.633 -1.764 0.368", "As 2.368 2.175 1.408", "O 0.024 -2.902 -1.964", "O 0.137 0.864 -1.014", "O -1.683 2.608 2.168", "O -2.345 1.758 -0.398", "O -0.516 -0.500 -3.200", "O 2.721 -2.780 -1.443", "O -3.122 -0.800 0.034", "H -0.982 -0.369 2.676", "H 3.140 -0.942 1.063", "H -1.574 -1.450 0.267", "H -0.407 -2.236 -0.485", "H 3.734 1.922 1.993", "H 1.858 3.187 2.402", "H 1.009 -2.897 -1.871", "H -0.182 -2.103 -2.507", "H 0.720 1.611 -1.219", "H -1.429 1.488 -0.679", "H -2.401 2.652 2.817", "H -1.197 1.752 2.366", "H -2.207 2.133 0.503", "H 2.753 3.106 0.287", "H -1.465 -0.359 -3.337", "H -0.285 0.039 -2.389", "H 3.195 -2.218 -2.074", "H 2.622 -2.221 -0.615", "H -3.664 -0.844 0.836", "H -2.923 0.167 -0.097"], "saddle 2": ["O -1.476 1.279 1.916", "In -0.356 0.082 0.621", "O -0.901 -1.885 1.076", "O -2.042 0.164 -0.916", "As 0.293 3.317 -0.258", "O 2.834 -2.054 1.715", "O 1.031 0.008 -0.953", "O 1.413 0.153 2.088", "O -0.200 -3.772 -0.635", "O -0.466 0.633 -3.068", "O 2.207 -2.410 -0.885", "O -3.383 2.175 0.303", "H -0.924 2.019 2.213", "H -0.496 -2.145 1.917", "H -2.650 0.906 -0.660", "H -1.652 0.385 -1.800", "H -0.747 3.724 -1.291", "H 1.459 3.914 -1.036", "H 2.667 -2.249 0.751", "H 3.794 -1.941 1.794", "H 1.683 0.714 -0.826", "H -0.514 -3.057 0.000", "H 1.987 -0.668 1.997", "H 1.117 0.173 3.012", "H -0.769 -3.689 -1.414", "H 0.084 4.560 0.598", "H 0.205 0.380 -2.370", "H -0.444 -0.083 -3.720", "H 1.815 -1.497 -0.967", "H 1.412 -2.992 -0.874", "H -4.254 1.941 0.657", "H -2.725 1.914 1.014"], "the products' complex": ["O 1.059 1.522 -0.351", "In 0.488 -0.514 -0.699", "O -0.090 -2.540 -0.542", "O -1.695 0.157 -0.941", "As -2.780 0.973 2.558", "O 2.389 1.023 1.870", "O 0.855 -0.444 -2.794", "O 2.646 -1.083 -0.052", "O 2.051 -3.650 0.511", "O -1.610 -0.053 -3.648", "O 0.150 -0.536 1.599", "O -1.282 2.747 -0.216", "H -0.343 2.391 -0.217", "H -0.270 -2.888 -1.428", "H -1.738 1.111 -0.672", "H -1.852 0.148 -1.922", "H -2.745 2.489 2.695", "H -3.633 0.773 3.803", "H 1.977 1.421 1.048", "H 2.683 1.758 2.428", "H 1.216 -1.291 -3.095", "H 1.172 -3.337 0.129", "H 2.609 -2.022 0.275", "H 2.882 -0.526 0.717", "H 1.870 -3.860 1.439", "H -3.967 0.979 1.607", "H -0.633 -0.201 -3.449", "H -1.652 0.786 -4.131", "H -0.697 -0.130 1.885", "H 0.862 0.024 1.988", "H -1.491 2.924 0.713", "H 1.570 1.846 -1.109"]}, "run_times": ["search by a learned potential (OrbMol-v2) plus a model of solvation (32 atoms): 976 s on 32 vCPUs (AMD EPYC).", "convergence of saddles, with the descents to their ends, by B3LYP-D4 in C-PCM water, in PySCF, 3 runs (32 atoms): 750 to 1,379 s each on 16 vCPUs (AMD EPYC).", "relaxation of the lowest candidates by B3LYP-D4 in C-PCM water, in PySCF, 5 runs (32 atoms): 456 to 1,238 s each on 16 vCPUs (AMD EPYC).", "search by a learned potential (OrbMol-v2) plus a model of solvation, 5 runs (11 to 32 atoms): 110 to 913 s each on 16 vCPUs (AMD EPYC, Intel Xeon).", "vibrations by B3LYP-D4 in C-PCM water, in PySCF, 6 runs (32 atoms): 999 to 1,296 s each on 32 vCPUs (AMD EPYC).", "def2-TZVPD single points in PySCF, in four functionals in SMD water, and in ωB97M-V also in C-PCM and a vacuum, 8 runs (32 atoms): 831 to 969 s each on 8 vCPUs (AMD EPYC).", "relaxation of the lowest candidates by B3LYP-D4 in C-PCM water, in PySCF, 5 runs (3 to 21 atoms): 17 to 242 s each on 4 vCPUs (AMD EPYC, Intel Xeon).", "vibrations by B3LYP-D4 in C-PCM water, in PySCF, 4 runs (3 to 11 atoms): 7 to 252 s each on 4 vCPUs (AMD EPYC).", "vibrations by B3LYP-D4 in C-PCM water, in PySCF (21 atoms): 243 s on 16 vCPUs (AMD EPYC).", "search by a learned potential (OrbMol-v2) plus a model of solvation, 3 runs (3 to 10 atoms): 10 to 211 s each on 4 vCPUs (AMD EPYC).", "def2-TZVPD single points in PySCF, in four functionals in SMD water, and in ωB97M-V also in C-PCM and a vacuum, 5 runs (3 to 21 atoms): 18 to 243 s each on 4 vCPUs (AMD EPYC)."]}